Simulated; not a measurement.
{"formula": "AgAlTe2", "space_group": "I-42d", "property": "point defect", "of": {"defect": "interstitial H"}, "method": {"name": "r²SCAN+rVV10 supercell at one k-point, searched from several starting structures in PBEsol, corrected for its size, and set against HSE06's band edges", "program": "VASP 6.6.1, with our DFT code for the band edges and the permittivity, and pydefect 0.10.1 for the correction", "known_error": "This sort of defect wasn't checked systematically, but donors' levels deeper than 0.1 eV were 0.4 eV from measured ones on average, and anion vacancies' 0.6 eV; formation energies were 0.5 eV off for Schottky and Frenkel pairs, nearly all in halides, and a like calculation of neutral oxygen vacancies was 0.8 eV off."}, "notes": ["Charges from +1 to −3 were calculated, in a supercell of 48 atoms whose images lie 11.7 Å apart. There, at one mean-value k-point, away from Γ, VASP relaxed 17 defect structures with PBEsol, and then, with r²SCAN+rVV10, the best at each charge that the defect held. A relaxation stops, often at its first step in the second functional, once it is predicted to gain under 4 meV more in the first or 8 meV in the second, and that gain is counted. One that runs out of steps may have up to 50 meV left. The size correction (after Kumagai and Oba) uses a static permittivity of 9.3 to 9.4 by axis.", "Only its likeliest places were calculated, so a lower one may have been missed. Only the nearest neighbours are listed, so longer bonds may be left out.", "The remaining notes are on the crystal's structure and ground state.", "r²SCAN+rVV10 puts Cu's and Ag's filled d levels too high, so such a compound's gap is typically 0.6 to 1.1 eV too narrow, and can close.", "With spin–orbit coupling a gap in r²SCAN+rVV10 is usually too narrow, so it needn't be nearer the real one than the gap without."], "caution": "Some of these results are doubtful; see the notes after them.", "structure": {"cell": {"a": 6.344, "c": 12.019}, "sites": [["Ag", "4a", 0, 0, 0], ["Al", "4b", 0, 0, 0.5], ["Te", "8d", 0.2706, 0.25, 0.125]], "relaxed_in": "r²SCAN+rVV10", "starting_structure": "a measured one from the Crystallography Open Database"}, "values": {"stable_charges": null, "transition_levels": null, "formation_energy_with_fermi_level_at_valence_band_top_eV": null, "formation_energy_with_fermi_level_in_mid_gap_eV": null}, "ground_state": {"method": "r²SCAN+rVV10", "program": "our DFT code", "energy_above_hull_meV_per_atom": 0, "magnetic_order": "none"}, "notes_on_the_results": {"notes": ["The band edges are HSE06's, by our DFT code, 2.1 eV apart. Aligned by the mean electrostatic potential, HSE06's valence-band top lies 0.31 eV below r²SCAN+rVV10's, and its conduction-band bottom 0.10 eV above r²SCAN+rVV10's, whose gap is 1.70 eV with the supercell's settings. These values leave out spin–orbit coupling, which narrows the ground state's gap by 0.16 eV. Unless it is said below, a deep level stays put while those edges move, so its depth changes by that edge's shift.", "The defect's levels aren't settled, since at a charge of −3 the whole cell rearranged. Started from the same rearrangement, the perfect supercell gains nothing that matters in PBEsol, so the rearrangement is the defect's own, and reaches too far for this cell.", "The study goes on without counting those runs of the defect, so none of the numbers below is settled. As the Fermi level rises through the gap, the defect's charge goes from +1 to −1. (+1/−1) lies 0.77 eV above the valence-band top and 1.35 eV below the conduction-band bottom. It takes more than one electron at once (negative U), and there the charge 0 lies 0.63 eV higher with its hole self-trapped (and its self-interaction taken out). A missing state could only deepen the donor level.", "At a charge of +1, it has 1 Te at 1.75 Å and 1 Ag at 1.97 Å. At a charge of −1, it has 2 Al at 1.80 Å.", "Formation energy, not settled: 1.58 eV with the Fermi level in mid-gap (1.11 eV at the valence-band top and 0.52 eV at the conduction-band bottom), under the conditions of growth that favour the defect most, with a chemical potential, counted from the element at 0 K, of −0.71 eV for H, in equilibrium with H₂ gas at 1000 K and 1 bar. From H₂ gas at 1000 K and 1 bar, whatever else that would form, H⁺ costs 1.11 eV with the Fermi level at the valence-band top.", "At a charge of −3 at least one starting structure didn't settle, or rearranged the whole cell, and is left out.", "These further numbers aren't settled. Another state at a charge of −3 isn't counted, since the whole cell rearranged. If it is counted, then by r²SCAN+rVV10's own states, at +1, 0, −1, −2 and −3, without the trapped one, the uncounted state at a charge of −3 misses being stable by 0.58 eV. The distortion that traps the hole costs 0.65 eV, so that its light would peak at 1.33 eV."]}, "run_times": {"this_property": ["Our DFT code, r²SCAN single point, 2 runs (8 atoms): 4 s (36 k-points) and 7 s (147 k-points) on 4 vCPUs (AMD EPYC).", "Our DFT code, r²SCAN single point with band energies, 3 runs (8 atoms): from 6 s (36 k-points, bands at 3 k-points) to 15 s (36 k-points, bands at 49 k-points) on 4 vCPUs (AMD EPYC), summing to 27 s.", "Our DFT code, HSE06 single point with band energies (8 atoms, 75 k-points, bands at 4 k-points): 1.8 min on 16 vCPUs (AMD EPYC).", "Our DFT code, r²SCAN DFPT Γ-point phonons, permittivity and Born charges with their ground state (8 atoms, 75 k-points, 6×6×6 k-mesh for the density and further k-points of its own for the field's response): 60 s on 16 vCPUs (AMD EPYC).", "pydefect, finite-size charge corrections, 23 runs: 2 to 3 s each on 4 vCPUs (Intel Xeon), summing to 47 s.", "Its runs, timed or not, include those on the perfect crystal, and any on an element, but not those behind its hull of competing phases."]}}